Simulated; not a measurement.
{"formula": "La2CoPtC", "space_group": "P4/mmm", "property": "optical response and colour of a metal", "method": {"name": "r²SCAN", "program": "dft", "known_error": "In our tests on 21 metals, its reflectance near 633 nm missed the measured one by 4 percentage points in the median, but by 19 to 28 in copper, TiN and AuAl₂, and in an earlier test by 38 in VN."}, "notes": ["The spectrum is that of independent particles, without local fields or spin–orbit coupling. The free electrons' damping isn't calculated, but taken as 0.1 eV. The transitions between bands are smeared by 0.1 eV, and their lifetimes, which would smooth peaks and dips, are left out.", "A reflectance is a flat surface's at normal incidence, and the colour is that of its mirror reflection in daylight. They and ε are means over polarisations. The film is free-standing and has that mean ε, and the sunlight is AM1.5G. The sphere is far smaller than the wavelength, and a value for a range is a mean over photon energy.", "These are the figures of the magnetic order that is given, and can change much with that order. The plasma energy and colour can be far off if the moments are false. r²SCAN misplaces the f levels of La, so the transitions from or to them are unreliable.", "The lowest plasmon is taken as the first energy at which ε₁ rises through zero with an ε₂ under 2, or under 5 if that zero is sharp. The strongest peak of energy loss can lie far higher.", "The remaining notes are on the crystal's structure and ground state.", "r²SCAN puts the magnetic metals Cr, Fe and Co too low in energy beside many of their compounds, so one that has been made can seem unstable, most of all where that element is among its competing phases.", "r²SCAN can give a metal moments that are too large, or that the real one lacks, and can choose the wrong order."], "structure": {"cell": {"a": 5.31, "c": 3.626}, "sites": [["La", "2e", 0, 0.5, 0.5], ["Co", "1a", 0, 0, 0], ["Pt", "1c", 0.5, 0.5, 0], ["C", "1b", 0, 0, 0.5]], "relaxed_in": "r²SCAN", "starting_structure": "a calculated one from the Alexandria database"}, "values": {"unscreened_plasma_energy_of_free_electrons_eV": 3.72, "polarisation_of_plasmon_and_onset": "along c", "lowest_plasmon_eV": 7.7, "interband_onset_eV": null, "reflectance_percent": {"450 nm": 43, "550 nm": 50, "633 nm": 54, "650 nm": 54}, "permittivity_at_633_nm": {"ε1": -0.75, "ε2": 21}, "interband_ε2": {"0.5 eV": 25, "0.75 eV": 23, "1 eV": 25, "1.25 eV": 18, "1.5 eV": 18, "2 eV": 19, "3 eV": 10, "5 eV": 8.4}, "plasmonic_quality_−ε1/ε2_at_633_nm": 0.04, "colour_CIELAB": {"L*": 76, "a*": 0, "b*": 7, "C*": 7}, "sunlight_absorbed_by_an_opaque_piece_percent": 49, "daylight_through_a_10_nm_film_percent": 28, "width_of_hyperbolic_range_eV": null, "absorption_of_a_small_sphere_in_water_um2_per_um3": {"400 to 700 nm": 18, "700 to 1350 nm": 6.4}, "mean_interband_ε2_from_800_to_2500_nm": 21}, "ground_state": {"method": "r²SCAN", "program": "dft", "energy_above_hull_meV_per_atom": 87, "magnetic_order": "antiferromagnetic"}, "notes_on_the_results": {"notes": ["The free electrons' plasma energy is 3.72 eV (3.4 across c and 4.2 along c). The plasmon is given for light polarised along c, where the crystal conducts best. That polarisation's ε₁ first rises through zero at 0.69 eV, but with an ε₂ of 20 that is too damped to count as a plasmon. The lowest zero that is sharp, or has little loss, is the plasmon at 7.70 eV. By axis, the lowest plasmons are: none under 8 eV (a zero at 1.14 eV is too damped) across c and 7.70 eV (a zero at 0.69 eV is too damped) along c.", "Up to 8 eV, the mean ε₂ of the transitions between bands has a local peak of 23 at 1.8 eV. For light polarised along c, the ε₂ of the transitions between bands is already over 1 at 0.3 eV, the lowest energy that is looked at, so no onset is given. A clear window, in which it stays under 1 just above the plasmon, is looked for only where the plasmon lies under 5 eV.", "At 633 nm, by axis, ε is 2.3 + 17i across c and −6.9 + 28i along c. Depending on the polarisation, it reflects 49% across c and 64% along c, a contrast of 15 points.", "The absorption of a small sphere of it in water has no strong, clear peak between 0.5 and 5 eV, but rises to 55 μm² per μm³ by 5 eV. The sphere's plasmon needs ε₁ near −3.5 and a small ε₂.", "From 1.85 eV to 3.42 eV, ε₁ is negative for one polarisation and positive for another, and that is the widest of several such stretches. But to count as hyperbolic it has to be larger in size than ε₂ in both, and no such range is 0.05 eV wide. Within that stretch it comes nearest at 2.80 eV, where ε is 2.1 + 10i across c and −2.5 + 11i along c.", "The order of its spins splits polarisations that the structure makes alike, so its contrast between polarisations and any hyperbolic range may owe something to that order, and aren't given as values."]}, "run_times": {"this_property": ["r²SCAN single point with independent-particle optics (10 atoms, 512 k-points, 190 bands, k·p interpolation between the k-points, spin-polarised): 2.1 min on 16 vCPUs (AMD EPYC)."]}}